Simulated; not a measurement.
{"material": "amorphous Si₄₀Al₃₈B₂₂ oxynitride with 17% N", "nominal_atomic_percent": {"Al": 14.8, "B": 8.57, "N": 10.38, "O": 50.66, "Si": 15.58}, "how_its_cells_were_made": "The learned potential PET-MAD-S 1.6 cooled 6 melts of about 99 atoms (starting temperature 4000 to 4400 K) at 110 to 120 K/ps, with its pressure corrected to DFT's, to 45% of their starting temperature, and then to 300 K in a few ps. VASP, in r²SCAN+rVV10 without spin, then relaxed each glass's atoms and volume at 0 K. Springs kept the hot anions from pairing. So fast a quench leaves more disorder than a real glass has, and the composition may really crystallise or unmix.", "caution": "Some of these results are doubtful; see the notes after them.", "cell": "Number 5 of 6. One cell's values scatter about the glass's.", "atoms_in_the_cell": {"Al": 14, "B": 8, "N": 10, "O": 48, "Si": 15}, "structure": {"method": "A learned potential's quench, last relaxed in r²SCAN+rVV10 by our DFT code.", "cubic_cell_side_angstrom": 10.525, "positions_angstrom": {"Al": [[1.96, 8.26, 7.36], [6.19, 5.26, 7.2], [8.85, 4.95, 5.77], [3.26, 4.45, 4.17], [6.17, 8.4, 6.09], [6.39, 3.27, 4.58], [8.32, 7.06, 7.74], [2.8, 1.23, 4.13], [1.73, 10.06, 9.14], [9.54, 9.09, 9.29], [9.08, 10.2, 1.66], [0.46, 3.32, 7.12], [4.18, 9.33, 9.62], [3.9, 3.19, 6.36]], "B": [[8.53, 9.82, 6.54], [0.28, 1.22, 0.39], [7.45, 9.62, 4.16], [2.4, 1.31, 6.76], [4.69, 0.36, 6.89], [0.46, 4.66, 3.55], [7.37, 5.43, 3.23], [0.37, 1.27, 8.62]], "N": [[3.35, 7.85, 10.5], [7.77, 9.23, 5.5], [1.49, 7.23, 5.93], [0.09, 0.33, 9.73], [4.4, 7.97, 2.71], [3.97, 1.46, 7.07], [9.95, 1.26, 1.49], [9.92, 6.38, 1.58], [9.08, 7.25, 9.39], [10.21, 3.8, 2.71]], "O": [[1.54, 1.89, 3.16], [6.73, 6.63, 3.25], [3.71, 2.78, 4.57], [3.63, 2.74, 9.55], [7.33, 2.02, 5.29], [4.47, 5.38, 3.42], [5.29, 9.79, 6.71], [10.29, 5.43, 4.55], [6.04, 9.57, 4.03], [0.73, 8.73, 8.5], [2.72, 6.62, 8.06], [2.04, 2.75, 6.66], [8.63, 9.09, 7.72], [1.77, 7.5, 2.22], [7.58, 4.73, 4.45], [6.53, 7.12, 7.33], [3.72, 0.02, 3.27], [5.59, 9.85, 1.42], [6.03, 2.85, 2.94], [10.34, 7.94, 3.84], [10.33, 8.99, 1.36], [8.08, 9.91, 0.18], [5.11, 7.28, 5.23], [7.94, 5.1, 7.28], [5.53, 4.01, 5.99], [9.26, 6.81, 6.13], [9.58, 3.24, 5.99], [3.14, 9.26, 8.19], [9.47, 4.62, 10.52], [4.03, 1.99, 1.43], [6.55, 1.53, 0.61], [9.67, 1.5, 4.1], [5.53, 3.9, 0.48], [1.54, 0.83, 7.93], [5.75, 9.99, 9.46], [3.37, 5.21, 10.29], [8.19, 9.9, 3.09], [9.15, 0.55, 6.5], [10.34, 2.44, 8.44], [1.05, 6.28, 10.02], [2.18, 0.53, 5.62], [3.06, 0.13, 10.27], [5.1, 4.66, 8.42], [3.13, 4.93, 5.97], [0.75, 5.01, 7.27], [7.77, 4.86, 2.07], [1.76, 4.84, 3.5], [1.46, 2.01, 0.35]], "Si": [[4.93, 9.62, 2.88], [3.19, 7.73, 1.63], [10.52, 2.1, 2.85], [3.04, 1.75, 0.18], [5.16, 6.8, 3.71], [5.59, 2.58, 1.43], [2.01, 5.81, 6.74], [8.89, 1.78, 5.46], [0.12, 7.71, 2.25], [6.55, 10.47, 0.24], [9.32, 4.77, 1.62], [0.01, 7.02, 5.14], [4.48, 4.12, 9.79], [2.59, 6.48, 9.73], [9.96, 6.21, 10.34]]}}, "density": {"method": "The volume that VASP's r²SCAN+rVV10 gave after the learned potential's quench.", "known_error": "It was 4% from the measured density (root mean square) in 45 oxide glasses and dense films.", "g_per_cm3": 2.55}, "thermal_conductivity": {"method": "Calculated by the harmonic theory of Allen and Feldman, in r²SCAN+rVV10 without spin, by our plane-wave PAW DFT code. That relaxed the cell's atoms again at its volume, to 0.003 eV/Å, and found its force constants by perturbation theory, at 500 eV and Γ. They were interpolated to 4×4×4 wavevectors, with the long-ranged forces of the Born charges. A mode's diffusivity sums its couplings to the others by the heat flux, and we gave that sum's delta function a Gaussian's standard deviation of 1.7 meV, which is four spacings of the lower half of the modes. The modes have Bose–Einstein statistics, and the structure is frozen at every temperature. Anharmonicity, the long free paths of sound waves, any electrons' heat and a film's interfaces are left out.", "known_error": "It usually reads low, and it failed its check on films. For about 55 bulk oxide glasses at room temperature, it gave a median 0.8 of the measured value, and 0.65 to 1.1 for eight in ten. About a quarter of those were measured as diffusivities, which we multiplied by our own heat capacities. For 19 oxide and nitride films the median was 0.8 too, but that range was 0.5 to 1.6, and it predicted the changes between one laboratory's films no better than assuming none. In–Zn and In–Ga–Zn oxides read 0.45 to 0.75, and no oxide of Hf or Zr could be checked. Other temperatures are nearly unchecked, and the cold values can be much lower still, as Si₃N₄'s was at 100 K.", "at_300_k_w_per_m_k": 0.989, "along_x_y_and_z_at_300_k_w_per_m_k": [0.949, 1.01, 1.01], "by_temperature_w_per_m_k": {"100 K": 0.441, "150 K": 0.646, "200 K": 0.796, "250 K": 0.907, "300 K": 0.989, "400 K": 1.1, "500 K": 1.17, "600 K": 1.21}}, "dielectric_response": {"method": "Perturbation theory in r²SCAN+rVV10 by our DFT code, on a shifted 2×2×2 mesh, with the ions' part from the harmonic modes at Γ. One soft mode can dominate that part in a cell.", "known_error": "These weren't themselves checked against measurements. In 356 oxide cells both constants were a median 2% above those of a method in VASP, whose static constant erred by about 25% against measured oxides. That one was 1.6 to 1.8 times too high for five of nine films with much La or Zr, and only 0.4 to 0.6 of the four highest measured constants, those of Nb₂O₅, SrTa₂O₆, LaLuO₃ and a bismuth borate.", "electronic_dielectric_constant": 2.63, "static_dielectric_constant": 5.98, "mean_born_charges_e": {"Al": 2.78, "B": 2.11, "N": -2.0, "O": -1.73, "Si": 3.15}}, "notes_on_the_results": {"caution": ["In this cell, as last relaxed in r²SCAN+rVV10 by our DFT code, boron has only two neighbours within 2 Å at 1 of 8 sites. The learned potential's fast quench often leaves such atoms, which a real glass needn't have. In r²SCAN+rVV10, cells with them typically have a harmonic mode at 1,800 to 2,100 cm⁻¹, which cells without them lack."]}, "run_times": ["r²SCAN+rVV10 relaxation, perturbation theory with a field and Allen–Feldman sums in our DFT code (95 atoms): 381 s on 16 vCPUs (AMD EPYC)."]}